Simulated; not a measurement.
{"formula": "CsRb2HfBr8", "space_group": "P2/m", "property": "Bader charges", "method": {"name": "r²SCAN+rVV10, with Bader's analysis of the density", "program": "our DFT code", "known_error": "In our tests on over 100 crystals, our DFT code's and VASP's mean charges of an element differed by 0.01 e in the median, and by about 0.3 e at most, in perchlorates, where our DFT code's match a calculation with all the electrons."}, "notes": ["Sites are numbered by element in the order of the structure's list, and are given only where an element's atoms differ by 0.05 e or more.", "A Bader charge is not an oxidation state: in a salt it's usually smaller, and in an alloy it also counts how the atoms share the space.", "Our own script averages the atoms' charges, and gives any maximum of the density on a bond between two like atoms of a non-metal or metalloid to those atoms.", "Electrons between the atoms, as in an electride, count as an atom's unless the density has a maximum there.", "The values leave out spin–orbit coupling."], "caution": "The crystal's structure or ground state is in some doubt; see the notes after the results.", "values": {"mean_charges_e": {"Cs": 0.88, "Rb": 0.84, "Hf": 2.32, "Br": -0.61}, "charges_of_unlike_sites_e": {"Br1": -0.68, "Br2": -0.42, "Br3": -0.67}, "mean_basin_volumes_Å3": {"Cs": 40.9, "Rb": 26.3, "Hf": 12.4, "Br": 37.8}}, "structure": {"cell": {"a": 6.045, "b": 7.334, "c": 9.695, "beta": 107.23}, "sites": [["Cs", "1a", 0, 0, 0], ["Rb", "2n", 0.3478, 0.5, 0.6841], ["Hf", "1c", 0, 0, 0.5], ["Br", "2m", 0.359, 0, 0.7318], ["Br", "2n", 0.2439, 0.5, 0.0008], ["Br", "4o", 0.1776, 0.2497, 0.3737]], "relaxed_in": "r²SCAN+rVV10", "starting_structure": "a calculated one from the Alexandria database"}, "ground_state": {"method": "r²SCAN+rVV10", "program": "our DFT code", "energy_above_hull_meV_per_atom": 44, "magnetic_order": "none"}, "notes_on_the_results": {"notes": ["The remaining notes are on the crystal's structure and ground state.", "The ground state's Fermi level lies about 1.1 eV below a gap of about 1.2 eV, with 1 hole between them for every 12 atoms.", "In our runs, under 1% of the halogen-rich crystals that began from a measured structure were metals without moments. So the real crystal may distort, split its valences or take moments, and have a gap, though HSE06 seldom opened one in such a metal's own structure."]}, "run_times": {"this_property": ["Our DFT code, r²SCAN+rVV10 single point with Bader charges (12 atoms, 216 k-points): 19 s on 16 vCPUs (Intel Xeon)."]}}